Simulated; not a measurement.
{"property": "capture of carriers at a defect's level", "host": "β-Ga₂O₃", "formula": "Ga2O3", "space_group": "C2/m", "defect": "Se on a site of O", "symbol": "Se_O", "level": "(+6/+5)", "lies_on": "site 2 of O's 3 kinds (4 Ga at a mean 2.01 Å in the crystal)", "series": ["Capture at the levels of Se_O in β-Ga₂O₃", "Capture at the (+6/+5) level of Se_O in β-Ga₂O₃, alone and with a neighbouring defect", "Capture at the (+6/+5) level of defects on a site of O in β-Ga₂O₃", "Capture at the (+6/+5) level of Se on an anion's site, in several hosts"], "method": "Every value is calculated by DFT, and not measured, in our plane-wave PAW DFT code. Each is under its method's name: the screened hybrid HSE06; DD-r²SCAN, which is r²SCAN with a share of 1/ε∞ = 0.265 of unscreened exact exchange; the middle-range hybrid HISS; or plain r²SCAN, whose gap is too narrow. The cell has 170 sites, on r²SCAN's lattice, with one mean-value k-point and smooth cutoffs centred on 510 eV (HSE06 and HISS) and 540 eV (DD-r²SCAN and r²SCAN). Each charge's start came from a search of many sites, shapes and spins in r²SCAN and HSE06. HSE06 relaxed those starts. To find two states that a downhill path joins, one charge's structure is then given the other charge and relaxed. Each method relaxed both states at those spins, and followed each along the line through the minima, with closed shells kept unpolarised. Lower electronic states were searched for at both minima's structures, and not at the other points. The points take a looser SCF tolerance than the default, which moved a test's energy by under 0.2 meV. Where the carrier leaves its orbital on the defect, the difference of the two curves is extended as a straight line. Levels have Kumagai and Oba's correction (Phys. Rev. B 89, 195205), and count from that method's own band edges. The ions beyond the cell are added, as a second vibration that a point charge displaces, to the relaxation energies, Huang–Rhys factors, light, barriers and cross-sections. Cross-sections follow Alkauskas, Yan and Van de Walle (Phys. Rev. B 90, 075202), on each method's anharmonic curves. All take HSE06's electron–phonon coupling with the bands within 26 meV of the edge, uncorrected for the cell's charge, and a point charge's Sommerfeld factor at HSE06's harmonic mean mass. That analysis is by our own code. There is no spin–orbit coupling, dispersion term, vibrational entropy or narrowing of the gap by vibrations.", "lab_check": {"result": "This kind missed most of the marks that were set before it was compared with measurements. Only its levels passed. The figures are HSE06's, mostly for Si, Ge and GaN, and no gate oxide or silicon nitride was checked.", "levels": "Passed in HSE06 and DD-r²SCAN, and missed in the other two. 55 of 57 were found, and missed by 0.13 eV on average (10% of the gap), and by up to 0.67. DD-r²SCAN's missed by 0.13, HISS's by 0.18 and r²SCAN's by 0.28. Differences within a host missed by 0.14 eV, which is 90% of their mean size, though those over 0.2 eV had the right sign in 93% of pairs. The only three in oxides (Ga₂O₃ and ZnO) were all about 0.4 eV too shallow (34 to 71% of their depth). HSE06's gaps of GaN and AlN are 8% too narrow, and the other hybrids' 5 to 16% too wide. Oxides' gaps may be further off.", "relaxation_energies": "Missed. 20 were too large by 0.17 eV on average (53% of the measured mean), as an offset and not a factor, and the other hybrids' were larger still. In GaN about 0.07 eV of that comes from how the measured ones are defined. Changes within a host were good to 28%, and those over 0.1 eV had the right sign in 96% of pairs. Ten phonon energies were 37% too low, largely as they leave out the ions beyond the cell.", "light": "Missed. All 16 energies were too low, by 0.45 eV on average (17%; DD-r²SCAN's missed by 12% and HISS's by 11%) and by up to 1.3 in ZnO, though changes over 0.2 eV within a host all had the right sign. Ten widths in GaN were within 11% on average, but their order was unreliable.", "cross_sections": "Missed badly. 30 of 44 got a value. The 16 that release under three times their relaxation energy were off by a median factor of 10, and by up to 10⁵. The other 14 were off by a median factor of about 6,000, and by up to 10¹⁰ or more, nearly all too low, as were all 7 at attractive centres.", "barriers": "Missed. The cross-sections' own had a value for only 11, which missed by 0.02 eV on average, or as much as their size. Of the 16 classical barriers on the curves, 8 were under 0.1 eV, and the rest were 0.12 to 2.3 eV. So a high barrier or a small cross-section here doesn't show that the real capture is slow."}, "known_error": "A random sample, of 69 levels of 25 defects, was repeated in HSE06 in a cell about twice as large, at one k-point. In gaps over 2 eV the levels moved by 0.3% of the gap on average, the relaxation energies by 1.5% of their mean and the barriers by 5% of theirs. In narrower gaps those were 1.3%, 7% and 27%, the last mostly in a few cases. Cross-sections typically moved under twofold, but at worst by over 10⁵ (in Ge). By the later, fuller set of those repeats, about one in nine distances between the minima, and one in seven Huang–Rhys factors, moved by 10% or more. Searching 26 crossings in all coordinates changed their barriers by about 20% of their mean, and lowered 5 by over 0.1 eV. In a small cell, VASP's HSE06 repeated 172 sums of the two relaxation energies to 0.3% of their mean in the wider gaps, and to 0.5% in the narrower. In one more it ended in another electronic state, and was 55% higher. A barrier that rests on an extended curve is rough. Searching 47 defects again, with three times the random moves, found a state that was over 0.1 eV lower at 5 of their 154 stable charges (3%), all in oxides.", "definitions": "Q is the mass-weighted distance along the straight line from the higher charge's minimum (x = 0) to the lower's (x = 1). A charge's relaxation energy is its energy at the other's structure above its own minimum. Its phonon energy is from the cell's curvature along Q about that minimum, and its Huang–Rhys factor counts the phonons in its relaxation. A barrier on the curves is the least classical energy at which the two states meet, with the carrier at its band's edge. Tunnelling or a crossing off the line can make a real activation energy far lower, and a repulsive centre's field adds to it. Marcus's is (released − λ)²/4λ, for the mean relaxation energy λ, where the two are within twofold. A capture is inverted if it releases more than the final charge's relaxation energy. Light's energies are vertical ones, between the level and that band's edge. They're given where they lie in the gap and both charges keep the carrier on the defect, and don't show that it glows. A width is at half height, for a Gaussian. It takes one vibration along the line for all those in the cell, and so is narrower than they would give wherever soft and stiff ones both take part. A cross-section is for direct capture by many phonons alone, into one final structure, and is the coefficient over √(3kT/m), with the density-of-states mass. It leaves out capture through excited or hydrogen-like states, other vibrations, Auger capture and light, so a real one can be far larger. The carrier is taken to be in its band, though many oxides trap holes by themselves. A host's atom between the sites, with an empty site beside it, has sometimes just swung aside by about 1 Å, with its bonds whole. A small v is a vacancy.", "notes_with_values_in_HSE06_unless_they_name_another_method": ["In this host HSE06 traps a hole with no defect, about 0.24 eV from its band's edge. So a defect binds one only by as much as its level is deeper than that.", "Some of these results are doubtful; see the notes after them."], "band_gap_eV": {"HSE06": 4.21, "DD-r²SCAN": 5.54, "HISS": 5.39, "r²SCAN": 3.02}, "level_above_valence_band_eV": {"HSE06": 1.32, "DD-r²SCAN": 1.95, "HISS": 1.97, "r²SCAN": 0.31}, "distance_between_the_minima_u½Å": {"HSE06": 3.75, "DD-r²SCAN": 3.85, "HISS": 3.9, "r²SCAN": 3.78}, "longest_move_of_an_atom_Å": {"HSE06": 0.29, "DD-r²SCAN": 0.32, "HISS": 0.34, "r²SCAN": 0.28}, "part_of_each_relaxation_energy_from_ions_beyond_the_cell_eV": 0.3, "states": [{"charge": 6, "net_spin_μB": 0, "structure_in_HSE06": "One Ga lies between the sites, with 6 O at 1.81 to 2.34 Å and 1 Ga at 2.56 Å. One Ga lies between the sites, with 4 O at 1.77 to 1.94 Å. One Se lies between the sites, with 3 O at 1.68 to 1.74 Å. A 4-fold site of Ga is empty, 1.33 Å from the Ga, 4.44 Å from the Ga and 1.81 Å from the Se. A 6-fold site of Ga is empty, 4.55 Å from the Ga, 1.30 Å from the Ga and 1.74 Å from the Se. A 4-fold site of O is empty, 3.17 Å from the Ga, 2.86 Å from the Ga and 1.71 Å from the Se.", "relaxation_energy_eV": {"HSE06": 2.19, "DD-r²SCAN": 2.37, "HISS": 2.53, "r²SCAN": 1.8}, "phonon_energy_meV": {"HSE06": 50, "DD-r²SCAN": 53, "HISS": 55, "r²SCAN": 47}, "Huang_Rhys_factor": {"HSE06": 41.0, "DD-r²SCAN": 43.0, "HISS": 44.0, "r²SCAN": 36.0}}, {"charge": 5, "net_spin_μB": 1, "structure_in_HSE06": "One Ga lies between the sites, with 4 O at 1.81 to 1.98 Å. One Ga lies between the sites, with 4 O at 1.78 to 1.98 Å and 1 Se at 2.68 Å. One Se lies between the sites, with 2 O at 1.70 Å and 1 Ga at 2.68 Å. A 4-fold site of Ga is empty, 1.19 Å from the Ga, 4.36 Å from the Ga and 1.98 Å from the Se. A 6-fold site of Ga is empty, 4.41 Å from the Ga, 1.24 Å from the Ga and 1.46 Å from the Se. A 4-fold site of O is empty, 3.04 Å from the Ga, 2.77 Å from the Ga and 1.58 Å from the Se.", "relaxation_is_a_rough_one_from_an_extended_curve_in": "HSE06, DD-r²SCAN and r²SCAN", "relaxation_energy_eV": {"HSE06": 2.07, "DD-r²SCAN": 2.27, "HISS": 2.25, "r²SCAN": 1.94}, "phonon_energy_meV": {"HSE06": 32, "DD-r²SCAN": 32, "HISS": 32, "r²SCAN": 31}, "Huang_Rhys_factor": {"HSE06": 59.0, "DD-r²SCAN": 65.0, "HISS": 64.0, "r²SCAN": 57.0}}], "electron_capture": {"reaction": "Se_O(+6) + e⁻ → Se_O(+5)", "centre": "attractive", "energy_released_eV": {"HSE06": 2.89, "DD-r²SCAN": 3.59, "HISS": 3.42, "r²SCAN": 2.71}, "barrier_rests_on_an_extended_curve_in": "HSE06, DD-r²SCAN, HISS and r²SCAN", "barrier_on_the_curves_eV": {"HISS": "0.2 to 0.5, by where the extension begins"}, "Marcus's_barrier_eV": {"HSE06": 0.07, "DD-r²SCAN": 0.17, "HISS": 0.11, "r²SCAN": 0.09}, "emitted_light_eV": {"HISS": 1.17}, "doubts_on_the_cross_section": "An attractive centre often captures much faster through its hydrogen-like states.", "direct_multiphonon_cross_section_at_300_K_cm²": {"HSE06": 6.2e-16, "DD-r²SCAN": 9.7e-18, "r²SCAN": 8.2e-16}, "its_range_among_the_hybrids_in_decades": 1.8, "in_HSE06": {"coupling_eV_per_u½Å": 0.0055, "coupling_taken_at": "Se_O(+5)", "Sommerfeld_factor_at_300_K": 46.0, "coefficient_at_300_K_cm³_per_s": 1.4e-08, "cross_section_cm²": {"150 K": 7.8e-16, "450 K": 6.9e-16}, "its_activation_energy_near_300_K_eV": 0.0}}, "hole_capture": {"reaction": "Se_O(+5) + h⁺ → Se_O(+6)", "centre": "repulsive", "energy_released_eV": {"HSE06": 1.32, "DD-r²SCAN": 1.95, "HISS": 1.97, "r²SCAN": 0.31}, "barrier_on_the_curves_eV": {"DD-r²SCAN": 0.03, "HISS": 0.04}, "Marcus's_barrier_eV": {"HSE06": 0.08, "DD-r²SCAN": 0.01, "HISS": 0.02, "r²SCAN": 0.32}, "absorbed_light_that_frees_the_carrier_eV": {"HISS": 4.22}, "doubts_on_the_cross_section": "In DD-r²SCAN and HISS the curves cross close to the minimum at which the coupling was taken, where a coupling that is linear in the move vanishes, so the cross-section may be off tenfold or more, mostly by being too small. A point charge overstates the repulsion of so heavy or weakly screened a carrier.", "direct_multiphonon_cross_section_at_300_K_cm²": {"HSE06": "under 1e-24", "DD-r²SCAN": "under 1e-24", "HISS": "under 1e-24", "r²SCAN": "under 1e-24"}, "in_HSE06": {"coupling_eV_per_u½Å": 0.012, "coupling_taken_at": "Se_O(+5)", "Sommerfeld_factor_at_300_K": 4.4e-18}}, "agreement_between_methods": {"the_level_lies": {"in the gap's lower half": "HSE06, DD-r²SCAN, HISS and r²SCAN"}, "the_lower_barrier_on_the_curves_is": {"neither, within 0.05 eV or both too high": "HSE06", "the hole's": "DD-r²SCAN", "the electron's": "r²SCAN"}, "the_electron's_capture_is": {"inverted": "HSE06, DD-r²SCAN, HISS and r²SCAN"}, "the_hole's_capture_is": {"not inverted": "HSE06, DD-r²SCAN, HISS and r²SCAN"}, "range_of_λ_among_the_hybrids_as_percent_of_its_mean": 12}, "atoms_in_HSE06": {"orbital_that_takes_the_carrier": "By Löwdin's projections at x = 0.5 and one k-point, which can make like atoms differ, it has 41% on Se1 (mostly p), 19% on O3 (mostly p), 7% on O1 (mostly p), 7% on O2 (mostly p) and 7% on Ga2 (mostly p), and 1% on the half of the atoms that is furthest from the defect.", "bonds_and_near_distances_that_change_most_Å_from_+6_to_+5": ["O3–Se1 1.735 → 2.298", "Ga2–Se1 3.027 → 2.683", "Ga5–O3 2.316 → 2.023", "O3–Ga4 2.282 → 2.008", "Ga1–O11 2.332 → 2.528", "Ga1–O12 2.343 → 2.513"], "columns": "atom | place at x = 0, in Å from the defect's middle | move to x = 1, in Å | moments at x = 0 and 1, in μB | Bader charges likewise", "nearest_atoms": ["Ga1 | 2.70 0.01 -1.07 | -0.12 -0.01 0.03 | 0.00 0.01 | 1.99 1.97", "Ga2 | -2.62 0.01 1.08 | 0.10 -0.01 0.01 | 0.00 0.07 | 1.93 1.90", "Se1 | -0.21 -0.01 -0.75 | -0.18 0.01 0.20 | 0.00 0.42 | 2.15 1.53", "O1 | -1.16 1.30 -1.19 | -0.01 0.06 0.00 | 0.00 0.09 | -1.19 -1.16", "O2 | -1.14 -1.34 -1.20 | -0.01 -0.04 0.01 | 0.00 0.09 | -1.19 -1.17", "O3 | 0.99 0.00 -1.99 | 0.17 -0.01 -0.24 | 0.00 0.17 | -1.22 -1.23", "O4 | -3.69 -0.01 -0.32 | 0.03 0.00 0.04 | 0.00 0.01 | -1.30 -1.31", "O5 | 2.58 -1.49 -0.07 | -0.01 -0.03 0.01 | 0.00 0.00 | -1.32 -1.33", "O6 | 2.61 1.50 -0.06 | -0.01 0.01 0.00 | 0.00 0.00 | -1.33 -1.33", "O7 | -1.87 1.56 1.69 | -0.01 0.04 0.05 | 0.00 0.03 | -1.32 -1.32", "O8 | -1.85 -1.55 1.68 | -0.01 -0.05 0.05 | 0.00 0.03 | -1.32 -1.32", "O9 | -3.94 0.01 2.51 | 0.01 0.00 -0.02 | 0.00 0.00 | -1.34 -1.35", "O10 | 4.64 0.01 -0.97 | -0.08 -0.01 -0.01 | 0.00 0.00 | -1.33 -1.33", "Ga3 | 0.10 1.68 2.44 | -0.02 0.01 0.01 | 0.00 0.00 | 2.02 2.02", "O11 | 3.31 1.40 -2.84 | 0.06 0.06 -0.10 | 0.00 0.00 | -1.34 -1.34", "O12 | 3.31 -1.39 -2.85 | 0.06 -0.06 -0.09 | 0.00 0.00 | -1.34 -1.34", "Ga4 | 1.48 1.62 -3.52 | -0.01 -0.07 0.06 | 0.00 0.01 | 2.05 2.06", "Ga5 | 1.48 -1.65 -3.55 | -0.01 0.08 0.07 | 0.00 0.01 | 2.05 2.06"]}, "curves_in_HSE06": {"columns": "x | Q in u½Å | the cell's energy in eV above its own minimum, of Se_O(+6) | of Se_O(+5). Brackets mark a point that the curve leaves out, as one charge's electrons are changing their state there or before it, and a dash one that wasn't obtained.", "points": ["-0.58 | -2.17 | 2.668 | –", "-0.46 | -1.73 | 1.456 | –", "-0.33 | -1.24 | 0.637 | (2.460)", "-0.22 | -0.83 | 0.250 | (2.053)", "0.00 | 0.00 | 0.000 | (1.600)", "0.25 | 0.94 | 0.201 | 0.977", "0.50 | 1.88 | 0.656 | 0.433", "0.75 | 2.81 | 1.240 | 0.107", "1.00 | 3.75 | 1.892 | 0.000", "1.29 | 4.82 | 2.680 | 0.138", "1.59 | 5.98 | (3.541) | 0.610", "1.89 | 7.10 | (4.427) | 1.425", "2.18 | 8.19 | – | 2.633"]}, "host_crystal": {"primitive_cell_Å": ["0.0000 3.0398 0.0000", "-1.3888 0.0000 5.6410", "6.1283 -1.5199 0.0022"], "supercell_matrix": [[-2, -2, -1], [-4, 1, 0], [1, -1, -2]], "nearest_image_Å": 12.6, "means_over_directions_in_r²SCAN": {"optical_permittivity": 3.78, "static_permittivity": 11.0, "mean_longitudinal_optical_phonon_meV": 80}, "masses_of_one_band_and_valley_in_HSE06": {"electron": {"density_of_states": 0.27, "harmonic_mean": 0.27}, "hole": {"density_of_states": 3.7, "harmonic_mean": 3.6}}}, "notes_on_the_results": {"notes_with_values_in_HSE06_unless_they_name_another_method": ["In Se_O(+6), Se has left its site.", "In Se_O(+5), Se has left its site.", "Se_O(+5) is never the lowest charge (a negative U), by at least 0.38 eV: +6 and +4 are equal at 0.94 eV from the valence band's edge.", "In HSE06, DD-r²SCAN, HISS and r²SCAN the charge correction of Se_O(+6) is large or fits poorly, so the level is less sure.", "In HSE06, DD-r²SCAN, HISS and r²SCAN the charge correction of Se_O(+5) is large or fits poorly, so the level is less sure.", "In HISS the range of the electron's barrier includes an extension from a point at which two orbitals seem to mix, which tends to be too high.", "In HISS the carrier changes its orbital on the defect between the minima. The curves keep to one orbital, so barriers beyond that change are less sure."]}, "run_times": ["HSE06 relaxation and search for lower electronic states in our DFT code, 3 runs (170 atoms): 23 to 33 s each on one H100.", "HSE06 in our DFT code: both charges' relaxations, the points of both curves, and the searches for lower electronic states (170 atoms): 186 s on one H100.", "HSE06 relaxation of the perfect supercell, and band edges in the primitive cell, in our DFT code (170 atoms): 19 s on one H200.", "HSE06 electron–phonon couplings with the band edges in our DFT code (170 atoms): 169 s on one H100.", "DD-r²SCAN in our DFT code: both charges' relaxations, the points of both curves, and the searches for lower electronic states (170 atoms): 233 s on one H100.", "DD-r²SCAN relaxation of the perfect supercell, and band edges in the primitive cell, in our DFT code (170 atoms): 17 s on one H200.", "HISS in our DFT code: both charges' relaxations, the points of both curves, and the searches for lower electronic states (170 atoms): 236 s on one H100.", "HISS relaxation of the perfect supercell, and band edges in the primitive cell, in our DFT code (170 atoms): 51 s on one H200.", "r²SCAN in our DFT code: both charges' relaxations, the points of both curves, and the searches for lower electronic states (170 atoms): 1,044 s on 32 vCPUs (AMD EPYC 9755).", "r²SCAN relaxation of the perfect supercell, and band edges in the primitive cell, in our DFT code (170 atoms): 20 s on 32 vCPUs (AMD EPYC)."]}